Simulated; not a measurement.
{"formula": "K3BS3O12", "space_group": "Ibca", "property": "electric field gradients and quadrupole couplings", "method": {"name": "r²SCAN", "program": "dft", "known_error": "In our tests on 74 crystals, 83 quadrupole couplings of various elements lay typically 10% from the measured ones, and within 25% four times in five, though small ones can be far off."}, "notes": ["The gradients are for atoms at rest. Vzz is the tensor's principal value of largest size. A coupling is the size of eQVzz/h, for the isotope's tabulated quadrupole moment Q (Stone, IAEA, INDC(NDS)-0833, 2021). A site's number counts its element's sites in the structure's order.", "The remaining notes are on the crystal's structure and ground state.", "The gap in r²SCAN is typically 20 to 30% too narrow, by our tests."], "caution": "Some of these results are doubtful; see the notes after them.", "structure": {"cell": {"a": 7.039, "b": 14.301, "c": 22.535}, "sites": [["K", "8d", 0.25, 0.0576, 0], ["K", "16f", 0.1411, 0.115, 0.3208], ["B", "8e", 0, 0.25, 0.0831], ["S", "8d", 0.25, 0.3139, 0], ["S", "16f", 0.1485, 0.1212, 0.1573], ["O", "16f", 0.0144, 0.1642, 0.6159], ["O", "16f", 0.0405, 0.0773, 0.2047], ["O", "16f", 0.0982, 0.1319, 0.4744], ["O", "16f", 0.1744, 0.2431, 0.0453], ["O", "16f", 0.2304, 0.1975, 0.8233], ["O", "16f", 0.2483, 0.0534, 0.1202]], "relaxed_in": "r²SCAN", "starting_structure": "a calculated one from the Materials Project"}, "values": {"sites": {"K1": {"Vzz_1e21_V_per_m2": -2.09, "asymmetry": 0.37, "isotope": "39K", "quadrupole_coupling_size_MHz": 3.05, "highest_NQR_line_MHz": 1.56}, "K2": {"Vzz_1e21_V_per_m2": 1.39, "asymmetry": 0.27, "isotope": "39K", "quadrupole_coupling_size_MHz": 2.02, "highest_NQR_line_MHz": 1.02}, "B": {"Vzz_1e21_V_per_m2": 0.73, "asymmetry": 0.9, "Vzz_axis": "along a", "isotope": "11B", "quadrupole_coupling_size_MHz": 0.718, "highest_NQR_line_MHz": 0.405}, "S1": {"Vzz_1e21_V_per_m2": -5.48, "asymmetry": 0.29, "isotope": "33S", "quadrupole_coupling_size_MHz": 9.2, "highest_NQR_line_MHz": 4.66}, "S2": {"Vzz_1e21_V_per_m2": 7.18, "asymmetry": 0.08, "isotope": "33S", "quadrupole_coupling_size_MHz": 12.0, "highest_NQR_line_MHz": 6.03}, "O1": {"Vzz_1e21_V_per_m2": 15.1, "asymmetry": 0.53, "isotope": "17O", "quadrupole_coupling_size_MHz": 9.34, "highest_NQR_line_MHz": 2.67}, "O2": {"Vzz_1e21_V_per_m2": 12.8, "asymmetry": 0.15, "isotope": "17O", "quadrupole_coupling_size_MHz": 7.92, "highest_NQR_line_MHz": 2.37}, "O3": {"Vzz_1e21_V_per_m2": 12.5, "asymmetry": 0.15, "isotope": "17O", "quadrupole_coupling_size_MHz": 7.73, "highest_NQR_line_MHz": 2.31}, "O4": {"Vzz_1e21_V_per_m2": 16.0, "asymmetry": 0.42, "isotope": "17O", "quadrupole_coupling_size_MHz": 9.88, "highest_NQR_line_MHz": 2.87}, "O5": {"Vzz_1e21_V_per_m2": 12.8, "asymmetry": 0.2, "isotope": "17O", "quadrupole_coupling_size_MHz": 7.93, "highest_NQR_line_MHz": 2.36}, "O6": {"Vzz_1e21_V_per_m2": 12.9, "asymmetry": 0.15, "isotope": "17O", "quadrupole_coupling_size_MHz": 8.01, "highest_NQR_line_MHz": 2.39}}}, "ground_state": {"method": "r²SCAN", "program": "dft", "energy_above_hull_meV_per_atom": 0, "magnetic_order": "none"}, "notes_on_the_results": {"notes": ["By Löwdin's projections, B's p orbital along the axis of Vzz holds 0.56 electrons, and the two across it 0.59 each on average. These counts move charge from anions to cations, so they compare only between sites with like neighbours, and to about 0.03 electron. In our tests an imbalance of under 0.2 electron followed the gradient poorly.", "Where the asymmetry is near 1, Vzz's sign and axis say little."]}, "run_times": {"this_property": ["r²SCAN single point with electric field gradients (76 atoms, 40 k-points): 25 s on 16 vCPUs (AMD EPYC).", "r²SCAN single point (76 atoms, 40 k-points): 52 s on 16 vCPUs (AMD EPYC).", "Together these used 21 vCPU-minutes."]}}